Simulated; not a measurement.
{"formula": "HfRuRhZn", "space_group": "Pmmm", "property": "electric field gradients and quadrupole couplings", "method": {"name": "r²SCAN", "program": "dft", "known_error": "In our tests on 74 crystals, 83 quadrupole couplings of various elements lay typically 10% from the measured ones, and within 25% four times in five, though small ones can be far off."}, "notes": ["The gradients are for atoms at rest. Vzz is the tensor's principal value of largest size. A coupling is the size of eQVzz/h, for the isotope's tabulated quadrupole moment Q (Stone, IAEA, INDC(NDS)-0833, 2021).", "Spin–orbit coupling is left out, which can move the gradients at and beside Hf. In our tests it moved some heavy elements' by next to nothing, and Bi's in Bi₂Se₃ by over half."], "caution": "Some of these results are doubtful; see the notes after them.", "values": {"sites": {"Hf": {"Vzz_1e21_V_per_m2": 3.89, "asymmetry": 0.35, "isotope": "177Hf", "quadrupole_coupling_size_MHz": 317, "highest_NQR_line_MHz": 67.1}, "Ru": {"Vzz_1e21_V_per_m2": -7.39, "asymmetry": 0.12, "isotope": "101Ru", "quadrupole_coupling_size_MHz": 82.2, "highest_NQR_line_MHz": 24.6}, "Rh": {"Vzz_1e21_V_per_m2": -8.1, "asymmetry": 0.16}, "Zn": {"Vzz_1e21_V_per_m2": 1.1, "asymmetry": 0.89, "Vzz_axis": "along b", "isotope": "67Zn", "quadrupole_coupling_size_MHz": 3.23, "highest_NQR_line_MHz": 0.871}}}, "structure": {"cell": {"a": 3.309, "b": 4.256, "c": 4.264}, "sites": [["Hf", "1a", 0, 0, 0], ["Ru", "1f", 0.5, 0.5, 0], ["Rh", "1d", 0.5, 0, 0.5], ["Zn", "1g", 0, 0.5, 0.5]], "relaxed_in": "r²SCAN", "starting_structure": "a calculated one from the Alexandria database"}, "ground_state": {"method": "r²SCAN", "program": "dft", "energy_above_hull_meV_per_atom": 48, "magnetic_order": "none"}, "notes_on_the_results": {"notes": ["At Hf, Ru and Rh, a coarser mesh of k-points may change the gradient by up to a quarter, or by 0.04 × 10²¹ V/m² where it is small.", "Where the asymmetry is near 1, Vzz's sign and axis say little."]}, "run_times": {"this_property": ["r²SCAN single point with electric field gradients, 2 runs (4 atoms): 19 s (6,552 k-points) and 38 s (16,416 k-points) on 16 vCPUs (AMD EPYC)."]}}